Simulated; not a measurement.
{"formula": "NiPdF6", "space_group": "R-3", "property": "dielectric response", "method": {"name": "r²SCAN+U (U = 2.4 eV on Ni) finite displacements for the vibrations and the Born charges, by forces and Berry phases, and HSE06 perturbation theory for the electronic permittivity, at 0 K, in its magnetic order", "program": "dft", "known_error": "In our tests of this method on magnetic insulators in which HSE06 gave a value, most of them with a U, the electronic permittivity was typically 5% from the measured one (12 crystals, whose mean errors reached 10%), and the static one typically 7% (15, many measured at room temperature, whose mean errors reached 21%)."}, "notes": ["Perturbation theory here doesn't take r²SCAN with spin, so the electronic permittivity is HSE06's, on the same structure.", "The indices and the reflectance, at normal incidence, hold well below the gap and above the vibrations, and the polarisability is by Clausius and Mossotti's relation. A single permittivity is a mean over directions, and the single index and the reflectance follow from the mean electronic permittivity. The principal indices are listed lowest first, and the birefringence is their spread.", "Tensors have x along a and y in the plane of a and b, and a Born tensor is that of the atom at its site's listed position, with a row for each direction of the field.", "The listed frequencies are harmonic, at Γ and transverse, with each degenerate set given once. Stability away from Γ wasn't calculated.", "The remaining notes are on the crystal's structure and ground state.", "In our tests on five chlorides and bromides, the gap in r²SCAN with a U was up to 1.5 eV too narrow. We have tested no fluoride, whose gap may be several eV too narrow.", "r²SCAN+U can choose the wrong magnetic order, or give one to a crystal that really has none."], "values": {"static_permittivity": 5.1, "electronic_permittivity": 3.38, "ionic_permittivity": 1.72, "refractive_index": 1.84, "principal_refractive_indices": [1.821, 1.821, 1.876], "birefringence": 0.055, "reflectance_below_the_gap": 0.087, "electronic_polarisability_Å3_per_formula_unit": 9.91, "static_permittivity_tensor": [[4.84, 0, 0], [0, 4.84, 0], [0, 0, 5.61]], "electronic_permittivity_tensor": [[3.32, 0, 0], [0, 3.32, 0], [0, 0, 3.52]], "born_charges_e": [{"site": "Ni", "mean": 2.39, "tensor": [[2.26, 0.54, 0], [-0.54, 2.26, 0], [0, 0, 2.64]]}, {"site": "Pd", "mean": 3.23, "tensor": [[3.21, -0.47, 0], [0.47, 3.21, 0], [0, 0, 3.29]]}, {"site": "F", "mean": -0.94, "tensor": [[-1.29, -0.29, 0.75], [-0.27, -0.53, 0.27], [0.74, 0.24, -0.99]]}], "infrared_active_frequencies_cm-1": [205, 214, 241, 272, 366, 382, 577, 577], "permittivity_that_each_adds": [0.2, 0.31, 0.11, 0.01, 0.07, 0.16, 0.54, 0.31], "other_optical_frequencies_cm-1": [160, 244, 265, 296, 542, 563], "highest_polar_longitudinal_frequency_cm-1": 652}, "structure": {"cell": {"a": 4.897, "c": 13.543}, "sites": [["Ni", "3a", 0, 0, 0], ["Pd", "3b", 0, 0, 0.5], ["F", "18f", -0.0077, 0.3449, 0.751]], "relaxed_in": "r²SCAN+U (U = 2.4 eV on Ni)", "starting_structure": "a calculated one from the Materials Cloud three-dimensional crystals database, as copied in the data set Massive Atomic Diversity"}, "ground_state": {"method": "r²SCAN+U", "program": "dft", "energy_above_hull_meV_per_atom": 0, "magnetic_order": "ferromagnetic"}, "notes_on_the_results": {"notes": ["Of the 1.72 that the ions add to the mean permittivity, 0.54 comes from the vibration at 577 cm⁻¹ (kinetic energy 75% F and 24% Pd), 0.31 from that at 214 cm⁻¹ (53% Ni and 45% F) and 0.31 from that at 577 cm⁻¹ (74% F and 26% Pd). The lowest vibration that adds 0.1 or more is at 205 cm⁻¹ (76% F and 23% Ni), and adds 0.20. The polar vibrations' mean frequency, weighted by what each adds and taken over inverse squares, is 309 cm⁻¹.", "The lowest optical vibration's kinetic energy is 100% F, and the highest one's 74% F and 26% Pd.", "The structure's symmetry forbids piezoelectricity.", "For comparison, the crystal was relaxed again and calculated wholly in PBEsol, with a U of 6.2 eV on Ni. Its volume there is 1.2% larger. That gives a mean electronic permittivity of 3.74 and a static one of 5.66, with the lowest vibration at 149 cm⁻¹. That relaxation, and any run in PBEsol with phonons or Berry phases, count in this record's times, but not in its values."]}, "run_times": {"this_property": ["r²SCAN+U finite-difference Γ-point phonons with their ground state (8 atoms, 196 k-points, spin-polarised): 2.1 min on 16 vCPUs (AMD EPYC).", "r²SCAN+U single point with Berry-phase polarisation (8 atoms, 6×6×6 k-mesh, spin-polarised): 33 s on 4 vCPUs (AMD EPYC).", "r²SCAN+U single point with Berry-phase polarisation, 8 runs (8 atoms, 6×6×6 k-mesh, spin-polarised): 26 to 40 s each on 16 vCPUs (AMD EPYC), summing to 4.2 min.", "HSE06 single point (8 atoms, 4×4×4 k-mesh, spin-polarised): 17 s on 16 vCPUs (AMD EPYC).", "HSE06 DFPT permittivity and Born charges with their ground state (8 atoms, 4×4×4 k-mesh, 4×4×4 k-mesh for the field's response in a reduced basis, 3×3×3 k-mesh for the exact exchange in that response, spin-polarised): 10 min on 16 vCPUs (AMD EPYC).", "PBEsol+U single point, 2 runs (8 atoms, spin-polarised): 8 s (100 k-points) and 11 s (432 k-points) on 4 vCPUs (AMD EPYC).", "PBEsol+U relaxation (8 atoms, 100 k-points, spin-polarised, 6 steps): 10 s on 4 vCPUs (AMD EPYC).", "PBEsol+U single point with band energies, 3 runs (8 atoms, 432 k-points, spin-polarised): from 8 s (bands at 48 k-points) to 21 s (bands at 139 k-points) on 4 vCPUs (AMD EPYC), summing to 44 s.", "PBEsol+U DFPT Γ-point phonons, permittivity and Born charges with their ground state (8 atoms, 196 k-points, 256-point k-mesh for the field's response in a reduced basis, spin-polarised): 2.5 min on 16 vCPUs (AMD EPYC).", "Together these used 5.4 vCPU-hours."]}}